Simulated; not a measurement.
{"film": "Ni2Al3", "face": "Ni₂Al₃(10-11)", "precursor": "Ni(CH2CHCH2)Cp", "co_reactants": ["Al(N(CH3)2)3", "H2"], "abbreviations": {"CpH": "cyclopentadiene, C5H6", "Cp": "cyclopentadienyl, C5H5"}, "about": "A calculated cycle of thermal atomic layer deposition (ALD), in growth on one face of the film itself, so it says nothing of nucleation on another material. Its values are calculated, and use a measurement only where they say so. The precursor and the process may never have been tried, and volatility wasn't calculated. * marks an adsorbed species, (g) a gas and (s) a solid. Formulas show which atoms are joined, and no multiple bonds.", "caveat": "In rev-vdW-DF2's tests of this slab with Cl, CO and an adatom, a finer k-mesh than the energies' moved an energy of adsorption by up to 0.01 eV (0.9%), a wider cell (where the site was the same) by 0.01 eV (0.9%), and more held layers by 0.04 eV (2.9%), where the percentages are of those energies' mean size.", "series": ["Thermal ALD on Ni₂Al₃(10-11) with Al(N(CH3)2)3 and then H2, in which the metal's precursor changes", "Thermal ALD on Ni₂Al₃(10-11) from Ni(CH2CHCH2)Cp, in which the co-reactant changes", "Thermal ALD from Ni(CH2CHCH2)Cp and Al(N(CH3)2)3 and then H2, in which the film or its face changes"], "conditions": "Ni(CH2CHCH2)Cp at 10 Pa for 2 s, then Al(N(CH3)2)3 at 100 Pa for 10 s, then H2 at 100 Pa for 10 s, each followed by 5 s in vacuum. Single Al(N(CH3)2)3 units are in equilibrium with larger molecules, which are taken to land as such units with no barrier.", "method": {"slab": "The slab was cut from the crystal at rev-vdW-DF2's lattice (a = 4.023, c = 4.895 Å), and is 8.5 Å thick, with its lowest 56% of atoms held and Al outermost. In rev-vdW-DF2 it had the lowest surface energy of 27 endings of 9 low-index faces that aren't polar, each in its smallest cell, at chemical potentials midway between those of the film's equilibria with its two neighbouring solids.", "dft": "Plane-wave PAW DFT in our DFT code. Each adsorbed fragment and each step was calculated alone on a slab about 11 to 14 Å wide. Learned potentials proposed poses and paths, and rev-vdW-DF2 gave the structures and the adsorbates' harmonic vibrations. r²SCAN+rVV10, optB88-vdW and RPBE are single points on those. optB88-vdW is close kin to rev-vdW-DF2, so their agreement shows little. RPBE has no dispersion, and can leave a molecule unbound on those structures, which acts as a false barrier to its landing, so its kinetics means little for bulky precursors.", "network": "The steps were listed by rule: the loss of each ligand, the scissions of small fragments, chosen transfers of H and of ligands, and the ways to volatile products. A step outside that list may be faster. A metal complex or silane that any of our cycles doses is taken only in the pose in which it lands, even where a step makes it on the face. Some have a form that is lower by 0.2 to about 2 eV, so such a step can be far too slow. A larger ligand breaks down only by the one or two routes that a rough search with the learned potential PET-MAD found easiest, and takes H in one order. That choice matters: for one Ru precursor, adding other cycles' carbon fragments cut the growth 7 to 600 times, and the precursor's own deposition thousands of times. The co-reactant by itself runs on all this cycle's steps, which depend on the precursor's ligands, so its own deposit, and whether growth counts as self-limited, can differ greatly between cycles on one face.", "rates": "Harmonic transition-state theory, on the adsorbates' own modes less a saddle's lowest, with those under 50 cm⁻¹ raised to that, and ideal gases with their full entropy. There's no tunnelling, and equivalent paths count once. Diffusion and a molecule's landing in its adsorbed state are assumed to have no barrier. An atom joins or leaves a solid, with no barrier, as a bare adatom. On a flat face a lone one usually lies well above the solid, so the last ligand may leave more easily at a real step or island. A metal atom can also do so with one of the face's O, as at a kink, and in a further run with one halogen. Either can give etching, which may or may not be real. Where DFT's layers of a compound film's own elements, or of Al or Zn, gather into islands, atoms also pass straight between those and the solids, which can speed etching as well as growth, though a step's values are a lone adatom's. Other atoms first have to leave theirs.", "simulation": "Our own mean-field rate equations, with 15 sites a nm² and nothing fitted to measurements, ran from the clean face for up to 100 cycles. Residues can go on building up for thousands, so even a growth that isn't marked as still changing may later fall, or stop. By-products never return, one with a metal, Si or B but no C or H leaves no faster than its vapour pressure in that functional allows (where it isn't also a reactant, and the calculated solids and 100 Pa of O2 can make it up; RPBE's is often many powers of ten above the others', and can give false etching), and the face keeps its structure. In a cycle, residues stay on top and block the face, and a solid that their chemical potentials favour is only noted. The precursor was also run by itself, on the steps that all its cycles on this face share, and once more with its metal's carbides, nitrides, oxides and phosphides free to grow and one atomic layer of the film within reach. Any carbon of its own can also become graphite, with no barrier, in a third such run, and in no other. In those three its own O, and its N except on a nitride, are crowded as its other fragments are. No other solid has a surface of its own, so the model can miss the growth of an oxide that ends a real window. The cycles ended sooner only where they repeated exactly, or were very slow to integrate. Any others are marked as still changing if their deposit varied by over 5% plus 0.005 atoms a nm² in the last 30, unless they swing. A swing's mean can depend on the time steps. The metal and each calculated compound of the film's two elements can grow, with no barrier to nucleation or to mixing, though a bare metal atom reaches a compound only through its pure solid, and one atomic layer of the earlier film can react in each cycle, or in the whole of a reactant's run by itself. Many windows rest on that depth. Bare foreign adatoms that are under 1e-20 a site name no solid, unless the face also holds islands of them, or bare carbon chains.", "crowding": "A fragment's binding weakens as in DFT's layers of it, or of one with the same two or more atoms other than H, and steeply beyond the densest, which a small cell can make too sharp for a large ligand. Any other, and NH3, is raised by the layer's spreading pressure times its van der Waals footprint, and if it's volatile by at most its binding. Any attraction in DFT's layers is left out, unless single atoms gather into islands. A gas with a calculated vapour pressure counts as volatile above 1e-4 Pa, a sharp switch that can itself start or stop the growth. Only this cycle's own layers lend their curves, so another cycle on this face may crowd the same fragment differently. A molecule that may lie on top of the layer takes almost no room, so one that evaporates slowly can pile up past a layer. A metal complex's saddle is raised as its reactants are, and any other by the mean of its two sides. There are no hydrogen bonds between unlike species, so NH3 and H2O are hindered too much. In 5678 of our rev-vdW-DF2 calculations of a fragment or a saddle in a layer of another, made after this rule was chosen, the mean rise was 0.52 eV, and 0.80 eV by this rule, whose mean error was 0.50 eV (77% of the rises' mean size). 40% of those layers were of O, CO, Cl or F, and 75% on pure metals. A full layer can jam, since a step's products need their whole size in it, which can give a false lack of growth. Growth can be very sensitive to those sizes: making one residue 7% smaller cut one cycle's a hundredfold, and giving fragments that differ only in H their own sizes, in place of one, moved some onsets by over 200 K, in several functionals alike. The model also assumes that H crowds only H, that bare metal atoms crowd only each other, that a co-reactant's own O, N, halogen, Si, B, Al or Zn species crowd only each other (but for O beside a halide or oxide precursor), and that all the rest crowd each other. In DFT's layers those groups do crowd each other. The assumption stands in for a real layer's defects and for reactions on top of it, so the groups' amounts can add up to more than a real face holds. One further run has a single group. Where a layer was calculated in two cells, and its lone fragment binds more strongly in the wider one than in the narrower, that gain is left out, as is any smaller repulsion."}, "checks_against_measurements": ["This model missed our pass mark against published processes (70% of each outcome right, and temperatures within 50 K, better than guessing their median and 75% in order). So did an earlier version, whose cases guided its changes. It ran at its own doses, on flat faces, and is fitted to no case, but wasn't built blind to any. Growth counted, self-limited or not, at any temperature that the paper tried, unless one foreign solid stayed favoured. The figures are rev-vdW-DF2's. Its new cases are too few for a pass. Of 6 processes that grew the metal, it grew it in 3, but all of those are just old cases with one more dose. In 6 that grew an oxide or a nitride, it grew no metal, but nothing else either. For 7 precursors, its temperatures of decomposition were a mean 219 K from the published ones (42% of the absolute temperature; +162 K with its sign), or 120 K (23%; +40 K) if their carbon can become graphite, against 85 K for guessing their median. Many of the published ones are only upper bounds, and one is disputed. On the old cases, which are no test of the changes, it grew the metal in 19 of the 24 that did (RPBE in 4, and rev-vdW-DF2 in 2 if every adsorbate crowds every other), and wrongly in 3 of the 11 that didn't. It was off by 78 K (16%; +58 K) in 18 lowest reported temperatures of growth, against 47 K for guessing, and by 267 K (50%; +255 K) in 8 of decomposition, or 126 K (24%; +37 K) with graphite, against 86 K. Temperatures outside 50 to 650 °C count as those ends, and without graphite 9 of the 15 precursors didn't decompose below 650 °C. Most of the processes that grew the metal burn the ligands of Ru, Rh or Ir, and none confirms the model's growth from a chloride, or of a silicide or an aluminide.", "The model also missed our pass mark on published processes for Co, Cu, Ni, Pt, W and four nitrides, with no silicide or aluminide among them. They were listed beforehand, but the model was then changed after runs on closely related cycles, and a few weren't calculated. In rev-vdW-DF2 it grew the metal in 13 of 15 that did (7 if every adsorbate crowds every other, and 4 in RPBE), though two of those were only a Cu precursor's own decomposition. The count stayed at 13 until more of nitrogen's steps were added, which made it 14, but that came after these results had been seen, so the gain is no test. It grew the metal in just 2 of 12 more that had been set aside as poorer tests. It grew a conducting nitride in 2 of 10 that did, and only from 450 °C. Of 28 that gave an oxide, another nitride or nothing, it wrongly grew the conductor in 11 (4 with that crowding), and nothing in 14. With O₂ or O₃ as the only co-reactant, all 12 processes of Co, Cu, Ni and W really gave oxides, but it gave the metal in 7. It was off by a mean 122 K (23% of the absolute temperature; +89 K with its sign) in 11 lowest reported temperatures of growth, most of all on the nitrides, against 79 K for guessing their median. In 11 temperatures of decomposition, many only bounds and none on Cu or Ni, it was off by 264 K (51%; +264 K), or 135 K (26%; +84 K) with graphite, against 66 K. Those figures count as 650 °C the 2 that didn't grow below that, and the 7 that didn't decompose (1 with graphite).", "Against the tabulated enthalpies of 26 whole reactions of 12 precursors (halides, carbonyls and RuO₄), for each molecule of precursor, the mean absolute error was 1.57 eV (47% of the mean size) in rev-vdW-DF2, 1.59 (47%) in r²SCAN+rVV10, 1.94 (57%) in optB88-vdW and 1.76 (52%) in RPBE. Every one was too far uphill in every method, so the methods' spread doesn't show this error. VASP repeated three of them in all but RPBE, and was a further 0.05 to 0.36 eV uphill (2% to 13% of the error). In rev-vdW-DF2, 93 differences between them of over 0.3 eV (5.1 on average) were 15% off, and 95% had the right sign. So rev-vdW-DF2 missed our pass mark (0.5 eV and 15%). For 3 that burn two precursors' ligands, the mean absolute error was 5.53 eV (8.9% of the mean size) in rev-vdW-DF2, 4.46 (7.1%) in r²SCAN+rVV10, 5.67 (9.1%) in optB88-vdW and 4.88 (7.8%) in RPBE. So rev-vdW-DF2 missed our pass mark (the same).", "Against 15 barriers of small molecules on Ru, Rh, Ir and NiAl, derived from measurements (three are those of functionals that match molecular beams, one of them RPBE), the mean absolute error was 0.41 eV (46% of the mean size) in rev-vdW-DF2, 0.50 (55%) in r²SCAN+rVV10, 0.35 (39%) in optB88-vdW and 0.16 (18%) in RPBE. On average rev-vdW-DF2 put the 7 from the gas 0.56 eV (77%) too low, the 5 splittings on the surface 0.29 eV (31%) too low and the 3 recombinations 0.28 eV (22%) too high. In rev-vdW-DF2, 29 differences between them of over 0.2 eV (0.87 on average) were 58% off, and 86% had the right sign. So rev-vdW-DF2 missed our pass mark (0.2 eV and 25%, with differences under 50% off and 85% right in sign). RPBE met it. Trends between faces are barely tested. No measured case had a halogen, a precursor or a large ligand, or was on Mo or a silicide.", "Against 9 binding energies of H, O and small molecules on Ru, Rh and Ir, derived from measurements, the mean absolute error was 0.33 eV (29% of the mean size) in rev-vdW-DF2, 0.49 (43%) in r²SCAN+rVV10, 0.33 (29%) in optB88-vdW and 0.29 (25%) in RPBE. In rev-vdW-DF2, all of them were too strong. RPBE's error is mostly that of NH₃ and two alkanes, which it binds too weakly or not at all. In rev-vdW-DF2, 7 differences between them of over 0.2 eV (0.61 on average) were 25% off, and 100% had the right sign. So rev-vdW-DF2 missed our pass mark (0.2 eV and 25%, with differences under 50% off and 85% right in sign). Trends between faces are barely tested. No measured case had a halogen, a precursor or a large ligand, or was on Mo or a compound."], "this_network": {"fragments": 92, "steps": {"with a saddle": 137, "with no saddle on their lowest proposed path": 1, "with an estimated top": 4}, "layers": 17}, "how_steps_are_given": "All are for the bare face, and count from reactants that lie apart, so crowding changes them. A rate is the constant times each reactant's coverage, and a landing's is for one site at its dose's pressure. The lists of fastest steps rank only scissions, chosen transfers and desorption, and not additions or most other reverse steps, which may be faster.", "cycle": {"simulation": "rev-vdW-DF2's at 375 °C", "outcome": "self-limited growth, off the film's composition, with solid C favoured", "its mean cycle's balance for each Ni atom, to two figures, without traces but with side reactions, which an endless supply of gas can make huge": "1.5 [Al(N(CH3)2)3]2(g) + Ni(CH2CHCH2)Cp(g) → 0.013 Ni3Al4(s) + 0.97 NiAl(s) + 0.5 Al(N(CH3)2)2Cp(g) + 0.56 Al(CH2CHCH2)(N(CH3)2)2(g) + 0.4 Al(N(CH3)2)3(g) + 0.074 AlH(N(CH3)2)2(g) + 0.46 AlCp(g) + 0.07 CpH(g) + 0.14 CH2CHCHCH2(g) + 0.064 CH3CHCH2(g) + 5.5 CH3NCH2(g) + 0.2 C2H2(g) + 2.9 H2(g)", "route": "One closed route along that cycle's net flows, for one unit of NiAl. Others run beside it, so its net reaction needn't be the balance. On balance this route takes up no H2.", "net": {"reaction": "3/2 [Al(N(CH3)2)3]2(g) + Ni(CH2CHCH2)Cp(g) → NiAl(s) + Al(N(CH3)2)2Cp(g) + Al(CH2CHCH2)(N(CH3)2)2(g) + 5 CH3NCH2(g) + 5/2 H2(g)", "electronic energy, and free energy at 200, 300 and 400 °C with each gas at 1 bar, in eV": {"rev-vdW-DF2": [8.23, 1.66, 0.49, -0.68], "r²SCAN+rVV10": [9.23, 2.65, 1.49, 0.31], "optB88-vdW": [8.55, 1.97, 0.81, -0.37], "RPBE": [5.52, -1.05, -2.22, -3.39]}, "by_other_methods": {"about": "Enthalpy at 298 K, partly from measurement. The gases and the solid's free atoms are in each method, in Gaussians, with rev-vdW-DF2's vibrations. The atoms condense by their elements' measured enthalpies of sublimation (CRC Handbook, 2000), and a compound forms from its elements in rev-vdW-DF2. It has no spin–orbit coupling, whose lowering of a heavy atom would put deposition further downhill. No rate or simulation uses it. Against the tabulated enthalpies of 12 reductions of gaseous halides and oxides by H₂, the mean absolute error was 0.46 eV (20% of the mean size) in ωB97M-V, 0.55 (23%) in ωB97M(2) and 0.35 (15%) in CCSD(T). So ωB97M-V missed our pass mark (0.5 eV and 15%). On the 26 reactions by which the slabs' methods were checked, the mean absolute error was 0.72 eV (21% of the mean size) in ωB97M-V, 0.85 (25%) in ωB97M(2) and 0.32 (9.4%) in CCSD(T). On the 3 that burn ligands, the mean absolute error was 1.68 eV (2.7% of the mean size) in ωB97M-V, 1.68 (2.7%) in ωB97M(2) and 0.32 (2.1%) in CCSD(T) (on the 1 that gave a value). No scored case had Rh or Ir. The double hybrid ωB97M(2) can break down on Ni and Co complexes: it gives 4.0 eV for Ni(CO)4 → Ni + 4 CO, over twice CCSD(T)'s 1.9. No scored case had Co.", "enthalpy_at_25_°C_eV": {"ωB97M-V": 7.64, "ωB97M(2)": 9.54}}}, "doses": [{"dose": "Ni(CH2CHCH2)Cp", "sum": "1/6 Ni3Al4(s) + Ni(CH2CHCH2)Cp(g) → 2/3 NiAl(s) + 5/6 Ni* + cyclo[CCCHCHCH]* + CHCHCH* + 2 H2(g)", "steps": [{"step": "Ni(CH2CHCH2)Cp(g) → Ni(CH2CHCH2)(Cp)*", "rev-vdW-DF2": [-1.16, 0.0, 3.8, 3.8, 3.7], "r²SCAN+rVV10": [-1.26, 0.0, 3.8, 3.8, 3.7], "optB88-vdW": [-1.27, 0.0, 3.8, 3.8, 3.7], "RPBE": [-0.37, 0.0, 3.1, 2.6, 2.2]}, {"step": "Ni(CH2CHCH2)(Cp)* → Ni(cyclo[CCHCHCHCH])(CH2CHCH2)* + H*", "note": "Its top isn't a converged saddle, but is held where a learned potential's was.", "rev-vdW-DF2": [-2.56, 0.03, 12.1, 12.1, 12.1], "r²SCAN+rVV10": [-2.62, 0.09, 11.5, 11.6, 11.7], "optB88-vdW": [-2.61, 0.02, 12.1, 12.2, 12.2], "RPBE": [-1.93, 0.24, 9.9, 10.3, 10.6], "log10_prefactor": 12.4}, {"step": "Ni(cyclo[CCHCHCHCH])(CH2CHCH2)* → Ni(CH2CHCH2)* + cyclo[CCHCHCHCH]*", "rev-vdW-DF2": [-0.26, 0.42, 8.8, 9.5, 10.1], "r²SCAN+rVV10": [-0.23, 0.52, 7.8, 8.7, 9.3], "optB88-vdW": [-0.3, 0.34, 9.7, 10.3, 10.7], "RPBE": [-0.46, 0.34, 9.7, 10.2, 10.6], "bonds_at_the_saddle": "Ni–C 3.25 Å", "log10_prefactor": 13.2}, {"step": "cyclo[CCHCHCHCH]* → cyclo[CCCHCHCH]* + H*", "rev-vdW-DF2": [-0.36, 1.36, 0.0, 2.3, 3.9], "r²SCAN+rVV10": [-0.53, 1.3, 0.6, 2.8, 4.3], "optB88-vdW": [-0.41, 1.38, -0.2, 2.1, 3.7], "RPBE": [-0.24, 1.52, -1.7, 0.9, 2.7], "bonds_at_the_saddle": "C–H 1.65 Å", "log10_prefactor": 14.2}, {"step": "Ni(CH2CHCH2)* → Ni(CH2CHCH)* + H*", "rev-vdW-DF2": [0.05, 1.01, 3.4, 5.0, 6.1], "r²SCAN+rVV10": [0.13, 1.09, 2.7, 4.3, 5.6], "optB88-vdW": [-0.06, 1.03, 3.3, 4.9, 6.0], "RPBE": [0.15, 1.17, 1.7, 3.6, 4.9], "bonds_at_the_saddle": "C–H 1.66 Å", "log10_prefactor": 13.9}, {"step": "Ni(CH2CHCH)* → Ni* + CH2CHCH*", "rev-vdW-DF2": [0.16, 0.52, 7.4, 8.4, 9.0], "r²SCAN+rVV10": [0.29, 0.6, 6.5, 7.6, 8.4], "optB88-vdW": [0.13, 0.51, 7.5, 8.4, 9.1], "RPBE": [0.14, 0.53, 7.2, 8.2, 8.9], "bonds_at_the_saddle": "Ni–C 2.54 Å", "log10_prefactor": 12.9}, {"step": "CH2CHCH* → CHCHCH* + H*", "rev-vdW-DF2": [-0.25, 1.1, 3.0, 4.8, 6.1], "r²SCAN+rVV10": [-0.31, 1.26, 1.3, 3.4, 4.9], "optB88-vdW": [-0.31, 1.07, 3.4, 5.1, 6.3], "RPBE": [-0.08, 1.21, 1.9, 3.9, 5.3], "bonds_at_the_saddle": "C–H 1.71 Å", "log10_prefactor": 14.5}, {"step": "Ni3Al4(s) → 3 NiAl(s) + Al*", "times": "1/6", "reaction_energy_eV": {"rev-vdW-DF2": 0.41, "r²SCAN+rVV10": 0.5, "optB88-vdW": 0.42, "RPBE": 0.34}}, {"step": "2 H* → H2*", "times": "2", "rev-vdW-DF2": [0.8, 1.05, 2.4, 4.2, 5.6], "r²SCAN+rVV10": [0.92, 1.19, 0.9, 3.0, 4.5], "optB88-vdW": [0.87, 1.13, 1.5, 3.5, 5.0], "RPBE": [0.73, 1.05, 2.3, 4.2, 5.6], "bonds_at_the_saddle": "H–H 0.92 Å", "log10_prefactor": 13.4}, {"step": "H2* → H2(g)", "times": "2", "rev-vdW-DF2": [0.05, 0.05, 11.5, 11.4, 11.3], "r²SCAN+rVV10": [0.05, 0.05, 11.5, 11.4, 11.3], "optB88-vdW": [0.06, 0.06, 11.3, 11.3, 11.2], "RPBE": [-0.01, 0.0, 12.1, 11.9, 11.8], "log10_prefactor": 11.8}, {"step": "Ni* → Ni(s)", "times": "1/6", "reaction_energy_eV": {"rev-vdW-DF2": 0.06, "r²SCAN+rVV10": -0.2, "optB88-vdW": 0.13, "RPBE": 0.2}}, {"step": "1/3 Ni(s) + Al* → 1/3 NiAl3(s)", "times": "1/2", "reaction_energy_eV": {"rev-vdW-DF2": -0.47, "r²SCAN+rVV10": -0.54, "optB88-vdW": -0.41, "RPBE": -0.43}}, {"step": "1/2 NiAl3(s) → 1/2 NiAl(s) + Al*", "times": "1/3", "reaction_energy_eV": {"rev-vdW-DF2": 0.09, "r²SCAN+rVV10": 0.14, "optB88-vdW": 0.04, "RPBE": 0.05}}]}, {"dose": "Al(N(CH3)2)3", "sum": "3/2 [Al(N(CH3)2)3]2(g) + Al(CH2CHCH2)(N(CH3)2)* + 1/3 Ni* → 1/3 NiAl(s) + Al(CH2CHCH2)(N(CH3)2)2(g) + 8/3 Al(N(CH3)2)3*", "steps": [{"step": "[Al(N(CH3)2)3]2(g) → 2 Al(N(CH3)2)3*", "times": "3/2", "rev-vdW-DF2": [-4.42, 0.0, 4.7, 4.6, 4.3], "r²SCAN+rVV10": [-4.55, 0.0, 4.7, 4.6, 4.5], "optB88-vdW": [-4.51, 0.0, 4.7, 4.6, 4.5], "RPBE": [-2.29, 0.0, -0.3, -1.7, -2.7]}, {"step": "Al(N(CH3)2)3* → Al(N(CH3)2)2* + N(CH3)2*", "times": "1/3", "rev-vdW-DF2": [-0.27, 0.89, 4.2, 5.8, 6.9], "r²SCAN+rVV10": [-0.32, 0.87, 4.5, 6.0, 7.1], "optB88-vdW": [-0.15, 0.94, 3.7, 5.4, 6.5], "RPBE": [-0.21, 0.92, 3.9, 5.5, 6.7], "bonds_at_the_saddle": "Al–N 2.92 Å", "log10_prefactor": 13.6}, {"step": "Al(N(CH3)2)2* → Al(N(CH3)2)* + N(CH3)2*", "times": "1/3", "rev-vdW-DF2": [-0.12, 0.71, 6.9, 8.1, 9.0], "r²SCAN+rVV10": [-0.09, 0.87, 5.2, 6.7, 7.8], "optB88-vdW": [-0.11, 0.68, 7.1, 8.3, 9.2], "RPBE": [-0.24, 0.73, 6.7, 8.0, 8.8], "bonds_at_the_saddle": "Al–N 2.97 Å", "log10_prefactor": 14.3}, {"step": "Al(N(CH3)2)* → Al* + N(CH3)2*", "times": "1/3", "rev-vdW-DF2": [-0.52, 0.74, 6.0, 7.3, 8.2], "r²SCAN+rVV10": [-0.48, 0.92, 4.0, 5.7, 6.9], "optB88-vdW": [-0.52, 0.71, 6.3, 7.5, 8.4], "RPBE": [-0.66, 0.69, 6.5, 7.7, 8.6], "bonds_at_the_saddle": "Al–N 2.94 Å", "log10_prefactor": 13.8}, {"step": "Al(CH2CHCH2)(N(CH3)2)* + N(CH3)2* → Al(CH2CHCH2)(N(CH3)2)2*", "rev-vdW-DF2": [0.62, 1.28, -1.0, 1.3, 3.0], "r²SCAN+rVV10": [0.61, 1.31, -1.3, 1.1, 2.9], "optB88-vdW": [0.6, 1.29, -1.1, 1.3, 3.0], "RPBE": [0.97, 1.57, -4.1, -1.1, 0.9], "bonds_at_the_saddle": "Al–N 2.97 Å", "log10_prefactor": 12.6}, {"step": "Al(CH2CHCH2)(N(CH3)2)2* → Al(CH2CHCH2)(N(CH3)2)2(g)", "rev-vdW-DF2": [3.43, 3.43, -14.1, -7.8, -3.4], "r²SCAN+rVV10": [3.71, 3.71, -17.1, -10.3, -5.5], "optB88-vdW": [3.47, 3.47, -14.5, -8.1, -3.7], "RPBE": [1.45, 1.45, 7.0, 9.6, 11.4], "log10_prefactor": 22.4}, {"step": "Ni* → Ni(s)", "times": "1/3", "values": "as above"}, {"step": "1/3 Ni(s) + Al* → 1/3 NiAl3(s)", "values": "as above"}, {"step": "1/2 NiAl3(s) → 1/2 NiAl(s) + Al*", "times": "2/3", "values": "as above"}]}, {"dose": "H2", "sum": "8/3 Al(N(CH3)2)3* + 1/2 Ni* + cyclo[CCCHCHCH]* + CHCHCH* → 1/6 Ni3Al4(s) + Al(N(CH3)2)2Cp(g) + Al(CH2CHCH2)(N(CH3)2)* + 5 CH3NCH2(g) + 1/2 H2(g)", "steps": [{"step": "Al(N(CH3)2)3* → Al(N(CH3)2)2* + N(CH3)2*", "times": "8/3", "values": "as above"}, {"step": "Al(N(CH3)2)2* → Al(N(CH3)2)* + N(CH3)2*", "times": "2/3", "values": "as above"}, {"step": "Al(N(CH3)2)* → Al* + N(CH3)2*", "times": "2/3", "values": "as above"}, {"step": "N(CH3)2* → CH3NCH2* + H*", "times": "5", "rev-vdW-DF2": [-0.18, 1.07, 3.3, 5.1, 6.4], "r²SCAN+rVV10": [-0.17, 1.13, 2.7, 4.6, 6.0], "optB88-vdW": [-0.26, 1.03, 3.8, 5.5, 6.7], "RPBE": [-0.09, 1.1, 3.1, 4.9, 6.2], "bonds_at_the_saddle": "C–H 2.08 Å", "log10_prefactor": 14.5}, {"step": "cyclo[CCCHCHCH]* + H* → cyclo[CCHCHCHCH]*", "rev-vdW-DF2": [0.36, 1.72, -5.0, -1.8, 0.4], "r²SCAN+rVV10": [0.53, 1.83, -6.1, -2.8, -0.4], "optB88-vdW": [0.41, 1.79, -5.8, -2.5, -0.2], "RPBE": [0.24, 1.76, -5.4, -2.2, 0.1], "bonds_at_the_saddle": "C–H 1.65 Å", "log10_prefactor": 13.3}, {"step": "CH3NCH2* → CH3NCH2(g)", "times": "5", "rev-vdW-DF2": [2.53, 2.53, -8.2, -3.7, -0.5], "r²SCAN+rVV10": [2.68, 2.68, -9.8, -5.0, -1.6], "optB88-vdW": [2.59, 2.59, -9.0, -4.3, -1.0], "RPBE": [1.76, 1.76, -0.1, 3.0, 5.2], "log10_prefactor": 18.5}, {"step": "CHCHCH* + H* → CH2CHCH*", "rev-vdW-DF2": [0.25, 1.35, -0.9, 1.5, 3.3], "r²SCAN+rVV10": [0.31, 1.58, -3.4, -0.5, 1.6], "optB88-vdW": [0.31, 1.39, -1.3, 1.2, 3.0], "RPBE": [0.08, 1.29, -0.3, 2.0, 3.7], "bonds_at_the_saddle": "C–H 1.71 Å", "log10_prefactor": 13.4}, {"step": "2 H* → H2*", "times": "1/2", "values": "as above"}, {"step": "H2* → H2(g)", "times": "1/2", "values": "as above"}, {"step": "Ni* + cyclo[CCHCHCHCH]* → Ni(cyclo[CCHCHCHCH])*", "rev-vdW-DF2": [-0.49, 0.98, 2.7, 4.5, 5.8], "r²SCAN+rVV10": [-0.84, 0.9, 3.5, 5.2, 6.3], "optB88-vdW": [-0.36, 1.03, 2.1, 4.1, 5.4], "RPBE": [-0.53, 1.06, 1.8, 3.8, 5.1], "bonds_at_the_saddle": "Ni–C 3.08 Å", "log10_prefactor": 13.1}, {"step": "Ni(cyclo[CCHCHCHCH])* + H* → Ni(Cp)*", "rev-vdW-DF2": [-0.26, 1.31, -0.3, 2.1, 3.7], "r²SCAN+rVV10": [-0.27, 1.44, -1.7, 0.9, 2.7], "optB88-vdW": [-0.21, 1.39, -1.1, 1.4, 3.1], "RPBE": [-0.33, 1.37, -0.9, 1.5, 3.3], "bonds_at_the_saddle": "C–H 1.58 Å", "log10_prefactor": 13.6}, {"step": "Ni(Cp)* → Ni* + (Cp)*", "rev-vdW-DF2": [0.71, 1.43, -2.2, 0.2, 2.0], "r²SCAN+rVV10": [1.11, 1.73, -5.3, -2.4, -0.2], "optB88-vdW": [0.59, 1.36, -1.5, 0.8, 2.5], "RPBE": [0.89, 1.75, -5.6, -2.6, -0.4], "bonds_at_the_saddle": "Ni–C 2.28 Å", "log10_prefactor": 12.8}, {"step": "Al(N(CH3)2)2* + (Cp)* → Al(N(CH3)2)2(Cp)*", "rev-vdW-DF2": [0.34, 0.91, 2.8, 4.5, 5.7], "r²SCAN+rVV10": [0.33, 0.81, 3.8, 5.4, 6.4], "optB88-vdW": [0.32, 0.95, 2.4, 4.1, 5.4], "RPBE": [0.55, 1.14, 0.3, 2.5, 4.0], "bonds_at_the_saddle": "Al–C 2.86 Å", "log10_prefactor": 12.5}, {"step": "Al(N(CH3)2)2(Cp)* → Al(N(CH3)2)2Cp(g)", "rev-vdW-DF2": [3.37, 3.37, -13.1, -7.0, -2.7], "r²SCAN+rVV10": [3.52, 3.52, -14.8, -8.3, -3.8], "optB88-vdW": [3.42, 3.42, -13.7, -7.4, -3.0], "RPBE": [1.29, 1.29, 8.9, 11.3, 12.9], "log10_prefactor": 22.6}, {"step": "Ni* + CH2CHCH* → Ni(CH2CHCH)*", "rev-vdW-DF2": [-0.16, 0.35, 9.3, 9.9, 10.4], "r²SCAN+rVV10": [-0.29, 0.3, 9.8, 10.4, 10.8], "optB88-vdW": [-0.13, 0.38, 9.0, 9.7, 10.2], "RPBE": [-0.14, 0.4, 8.8, 9.6, 10.1], "bonds_at_the_saddle": "Ni–C 2.54 Å", "log10_prefactor": 13.0}, {"step": "Ni(CH2CHCH)* + H* → Ni(CH2CHCH2)*", "rev-vdW-DF2": [-0.05, 0.96, 3.0, 4.7, 6.0], "r²SCAN+rVV10": [-0.13, 0.95, 3.1, 4.8, 6.0], "optB88-vdW": [0.06, 1.09, 1.7, 3.6, 5.0], "RPBE": [-0.15, 1.03, 2.3, 4.2, 5.5], "bonds_at_the_saddle": "C–H 1.66 Å", "log10_prefactor": 13.2}, {"step": "Ni(CH2CHCH2)* → Ni* + CH2CHCH2*", "rev-vdW-DF2": [0.06, 0.85, 3.9, 5.4, 6.5], "r²SCAN+rVV10": [0.36, 1.11, 1.1, 3.1, 4.6], "optB88-vdW": [-0.05, 0.74, 5.0, 6.4, 7.3], "RPBE": [0.15, 0.87, 3.6, 5.2, 6.4], "bonds_at_the_saddle": "Ni–C 3.35 Å", "log10_prefactor": 12.9}, {"step": "Al(N(CH3)2)2* + CH2CHCH2* → Al(CH2CHCH2)(N(CH3)2)2*", "rev-vdW-DF2": [0.43, 1.06, 2.0, 4.1, 5.6], "r²SCAN+rVV10": [0.37, 1.06, 2.1, 4.1, 5.6], "optB88-vdW": [0.42, 1.04, 2.3, 4.3, 5.8], "RPBE": [0.63, 1.02, 2.5, 4.5, 5.9], "bonds_at_the_saddle": "Al–C 3.17 Å", "log10_prefactor": 13.5}, {"step": "Al(CH2CHCH2)(N(CH3)2)2* → Al(CH2CHCH2)(N(CH3)2)* + N(CH3)2*", "rev-vdW-DF2": [-0.62, 0.66, 6.3, 7.5, 8.3], "r²SCAN+rVV10": [-0.61, 0.7, 5.8, 7.1, 8.0], "optB88-vdW": [-0.6, 0.68, 6.1, 7.3, 8.2], "RPBE": [-0.97, 0.6, 6.9, 8.0, 8.8], "bonds_at_the_saddle": "Al–N 2.97 Å", "log10_prefactor": 13.3}, {"step": "Ni* → Ni(s)", "times": "1/2", "values": "as above"}, {"step": "1/3 Ni(s) + Al* → 1/3 NiAl3(s)", "times": "3/2", "values": "as above"}, {"step": "3/5 NiAl3(s) → 1/5 Ni3Al4(s) + Al*", "times": "5/6", "reaction_energy_eV": {"rev-vdW-DF2": 0.03, "r²SCAN+rVV10": 0.07, "optB88-vdW": -0.04, "RPBE": 0.0}}]}]}, "competing_reactions": {"fastest_steps_of_each_reactant_and_ligand": {"Ni(CH2CHCH2)(Cp)*": [{"step": "Ni(CH2CHCH2)(Cp)* → Ni(cyclo[CCHCHCHCH])(CH2CHCH2)* + H*", "values": "as above"}, {"step": "Ni(CH2CHCH2)(Cp)* → Ni(Cp)* + CH2CHCH2*", "rev-vdW-DF2": [-3.51, 0.29, 9.8, 10.3, 10.7], "r²SCAN+rVV10": [-3.61, 0.4, 8.7, 9.4, 9.9], "optB88-vdW": [-3.54, 0.31, 9.6, 10.2, 10.6], "RPBE": [-3.1, 0.65, 6.0, 7.2, 8.0], "bonds_at_the_saddle": "Ni–C 2.21 Å", "log10_prefactor": 12.9}, {"step": "Ni(CH2CHCH2)(Cp)* → Ni(CH2CHCH)(Cp)* + H*", "rev-vdW-DF2": [-2.32, 0.53, 8.1, 9.0, 9.6], "r²SCAN+rVV10": [-2.32, 0.6, 7.4, 8.4, 9.1], "optB88-vdW": [-2.44, 0.56, 7.8, 8.7, 9.4], "RPBE": [-1.79, 0.62, 7.2, 8.3, 9.0], "bonds_at_the_saddle": "C–H 1.65 Å", "log10_prefactor": 13.7}, {"step": "Ni(CH2CHCH2)(Cp)* → Ni(CH2CHCH2)Cp(g)", "rev-vdW-DF2": [1.16, 1.16, 5.3, 7.4, 8.8], "r²SCAN+rVV10": [1.26, 1.26, 4.2, 6.4, 8.0], "optB88-vdW": [1.27, 1.27, 4.2, 6.4, 8.0], "RPBE": [0.37, 0.37, 13.0, 13.1, 13.1], "log10_prefactor": 17.6}], "Al(N(CH3)2)3*": [{"step": "Al(N(CH3)2)3* → Al(N(CH3)2)2* + N(CH3)2*", "values": "as above"}, {"step": "Al(N(CH3)2)3* → Al(N(CH3)2)3(g)", "rev-vdW-DF2": [3.16, 3.16, -13.7, -8.0, -4.0], "r²SCAN+rVV10": [3.33, 3.33, -15.5, -9.5, -5.3], "optB88-vdW": [3.27, 3.27, -14.9, -9.0, -4.9], "RPBE": [1.57, 1.57, 3.2, 5.9, 7.9], "log10_prefactor": 19.8}], "H2*": [{"step": "H2* → H2(g)", "values": "as above"}, {"step": "H2* → 2 H*", "rev-vdW-DF2": [-0.8, 0.24, 8.2, 8.4, 8.6], "r²SCAN+rVV10": [-0.92, 0.27, 7.9, 8.2, 8.4], "optB88-vdW": [-0.87, 0.26, 8.0, 8.3, 8.5], "RPBE": [-0.73, 0.32, 7.3, 7.7, 8.0], "bonds_at_the_saddle": "H–H 0.92 Å", "log10_prefactor": 10.6}], "CH2CHCH2*": [{"step": "CH2CHCH2* → CH2CHCH* + H*", "rev-vdW-DF2": [0.15, 1.32, 1.0, 3.2, 4.8], "r²SCAN+rVV10": [0.07, 1.4, 0.2, 2.6, 4.2], "optB88-vdW": [0.13, 1.33, 1.0, 3.2, 4.8], "RPBE": [0.14, 1.32, 1.0, 3.2, 4.8], "bonds_at_the_saddle": "C–H 1.60 Å", "log10_prefactor": 14.8}], "(Cp)*": [{"step": "(Cp)* → cyclo[CCHCHCHCH]* + H*", "rev-vdW-DF2": [0.04, 1.57, -2.0, 0.7, 2.6], "r²SCAN+rVV10": [0.0, 1.54, -1.6, 1.0, 2.9], "optB88-vdW": [-0.01, 1.61, -2.4, 0.3, 2.3], "RPBE": [-0.03, 1.7, -3.4, -0.5, 1.6], "bonds_at_the_saddle": "C–H 1.53 Å", "log10_prefactor": 14.5}, {"step": "(Cp)* → CHCHCHCHCH*", "rev-vdW-DF2": [0.2, 1.62, -3.2, -0.3, 1.7], "r²SCAN+rVV10": [0.08, 1.6, -3.1, -0.2, 1.8], "optB88-vdW": [0.13, 1.63, -3.4, -0.4, 1.7], "RPBE": [0.31, 1.69, -4.0, -1.0, 1.2], "bonds_at_the_saddle": "C–C 2.15 Å", "log10_prefactor": 13.9}], "N(CH3)2*": [{"step": "N(CH3)2* → CH3NCH2* + H*", "values": "as above"}]}, "the_precursor_alone": {"about": "One dose and purge of the precursor on the clean face at 400 °C, in rev-vdW-DF2's simulation.", "gases_given_off_less_taken_up_per_nm2": {"H2(g)": 5.0, "Ni(CH2CHCH2)Cp(g)": -2.7, "CH3CHCH2(g)": 0.12, "AlCp(g)": 0.06}, "left_on_each_nm2": {"cyclo[CCCHCHCH]*": 2.6, "CHCHCH*": 0.87, "CHCHCHCH*": 0.64, "Al(CH2CHCH2)*": 0.22, "CHCHCC*": 0.12, "CH2CCH*": 0.11}, "one_of_its_routes": "Ni2Al3(s) + Ni(CH2CHCH2)Cp(g) → 3 NiAl(s) + cyclo[CCCHCHCH]* + CHCHCH* + 2 H2(g)", "steps": [{"step": "Ni(CH2CHCH2)Cp(g) → Ni(CH2CHCH2)(Cp)*", "values": "as above"}, {"step": "Ni(CH2CHCH2)(Cp)* → Ni(cyclo[CCHCHCHCH])(CH2CHCH2)* + H*", "values": "as above"}, {"step": "Ni(cyclo[CCHCHCHCH])(CH2CHCH2)* → Ni(CH2CHCH2)* + cyclo[CCHCHCHCH]*", "values": "as above"}, {"step": "cyclo[CCHCHCHCH]* → cyclo[CCCHCHCH]* + H*", "values": "as above"}, {"step": "Ni(CH2CHCH2)* → Ni* + CH2CHCH2*", "values": "as above"}, {"step": "CH2CHCH2* → CH2CHCH* + H*", "values": "as above"}, {"step": "CH2CHCH* → CHCHCH* + H*", "values": "as above"}, {"step": "2 H* → H2*", "times": "2", "values": "as above"}, {"step": "H2* → H2(g)", "times": "2", "values": "as above"}, {"step": "Ni* → Ni(s)", "values": "as above"}, {"step": "Ni2Al3(s) → 2 NiAl(s) + Al*", "reaction_energy_eV": {"rev-vdW-DF2": 0.41, "RPBE": 0.33}}, {"step": "1/3 Ni(s) + Al* → 1/3 NiAl3(s)", "times": "3", "values": "as above"}, {"step": "1/2 NiAl3(s) → 1/2 NiAl(s) + Al*", "times": "2", "values": "as above"}]}, "by_thermodynamics": {"Ni(CH2CHCH2)Cp": {"reaction": "Ni2Al3(s) + Ni(CH2CHCH2)Cp(g) → 3 NiAl(s) + 11/2 C(s) + 5/2 CH4(g)", "electronic energy, and free energy at 200, 300 and 400 °C with each gas at 1 bar, in eV": {"rev-vdW-DF2": [-5.21, -6.0, -6.15, -6.29], "r²SCAN+rVV10": [-5.39, -6.18, -6.33, -6.47], "optB88-vdW": [-5.21, -6.0, -6.15, -6.29], "RPBE": [-4.42, -5.21, -5.36, -5.5]}}, "Al(N(CH3)2)3": {"reaction": "4 Ni2Al3(s) + [Al(N(CH3)2)3]2(g) → 8 NiAl(s) + 6 AlN(s) + 3 C(s) + 9 CH4(g)", "electronic energy, and free energy at 200, 300 and 400 °C with each gas at 1 bar, in eV": {"rev-vdW-DF2": [-16.7, -22.25, -23.23, -24.19], "r²SCAN+rVV10": [-18.12, -23.66, -24.64, -25.6], "optB88-vdW": [-17.19, -22.74, -23.72, -24.68], "RPBE": [-16.14, -21.69, -22.67, -23.63]}}, "H2": "none"}, "decomposition_in_the_gas": {"method": "Single points in Gaussian bases in our DFT code, on PBE0-D3(BJ) structures, for the single steps that a search with the learned potential OrbMol-v2 found likeliest. Saddles have transition-state theory's rates, and bonds that break without one a ceiling, from rejoining at every collision. The rates are for 10 Pa of the vapour in 100 Pa of N2, and are forward ones alone, so less is lost where the products rejoin. Surfaces, chains and routes of several steps aren't counted, and can be far faster. Against 5 measured rates of silanes' and aluminium alkyls' eliminations at high pressure, the rates were off by a mean factor of 18.1 in ωB97M-V, 19.8 in PBE0-D3(BJ) and 86.0 in r²SCAN-D4. As free-energy barriers, in ωB97M-V, 8 differences between them of over 0.2 eV (0.68 on average) were 29% off, and 100% had the right sign. So ωB97M-V missed our pass mark (tenfold, with differences under 50% off and 85% right in sign). No transition metal's rate was checked, nor the slowing at low pressure. These rates aren't in the simulation.", "Ni(CH2CHCH2)Cp": {"fastest_at_400_°C": "Ni(CH2CHCH2)Cp → NiHCp + CH2CCH2", "doubts": ["Some of these results are doubtful; see the notes after them."], "log10 of a ceiling on the calculated channels' forward rate per second at 200, 300 and 400 °C": {"ωB97M-V": [-7.3, -2.6, 0.7], "PBE0-D3(BJ)": [-8.6, -3.6, -0.2], "r²SCAN-D4": [-12.4, -6.8, -2.9], "ωB97M(2)": [-23.1, -15.6, -10.4], "CCSD(T)": [-15.0, -8.9, -4.7]}, "notes_on_the_results": {"doubts": ["The fastest channel, Ni(CH2CHCH2)Cp → NiHCp + CH2CCH2, needs a change of spin, so its real rate may be lower by many powers of ten.", "ωB97M-V's energy of Ni(CH2CHCH2)Cp → NiHCp + CH2CCH2 is 70 kJ/mol below CCSD(T)'s 337 (both electronic), so the main value is unsure.", "The energy of Ni(CH2CHCH2)Cp → NiHCp + CH2CCH2 by ωB97M(2) lies 97 kJ/mol outside the other functionals' 267 to 313 (all electronic). Either side may be wrong."]}}, "Al(N(CH3)2)3": {"fastest_at_400_°C": "Al(N(CH3)2)3 → AlH(N(CH3)2)2 + CH3NCH2", "doubts": ["Some of these results are doubtful; see the notes after them."], "log10 of the calculated channels' forward rate per second at 200, 300 and 400 °C": {"ωB97M-V": [-10.5, -5.0, -1.2], "PBE0-D3(BJ)": [-9.6, -4.3, -0.5], "r²SCAN-D4": [-8.3, -3.2, 0.4], "ωB97M(2)": [-10.5, -5.0, -1.2], "CCSD(T)": [-10.8, -5.3, -1.4]}, "notes_on_the_results": {"doubts": ["The splitting of Al2(N(CH3)2)6 isn't counted as decomposition. In ωB97M-V, under 0.1% of the formula units in 10 Pa are single Al(N(CH3)2)3 at 100 °C, and 16.8% at 400 °C. The total lacks their reactions with each other, and the oligomers' own channels."]}}, "H2": {"fastest_at_400_°C": "H2 → 2 H", "log10 of a ceiling on the calculated channels' forward rate per second at 200, 300 and 400 °C": {"ωB97M-V": [-39.8, -31.6, -25.8], "PBE0-D3(BJ)": [-38.0, -30.1, -24.5], "r²SCAN-D4": [-39.4, -31.3, -25.6], "ωB97M(2)": [-39.8, -31.6, -25.8], "CCSD(T)": [-40.2, -31.9, -26.1]}}}}, "simulated_growth": {"about": "Simulated every 25 °C. Growth is the metal's atoms a nm² in the last cycle, and counts from 0.15. It's unlimited, as in chemical vapour deposition, if it's over 30 or if a dose of the precursor by itself still deposits over a quarter as much after 200 to 1,900 s of it, on the shared steps, which lack any traps or routes that this cycle's add. That deposit may then still be changing, by tenfold or more. What one reactant deposits otherwise is named at about that share, and etching is a net loss of the metal. Such rates assume an endless supply of gas. Self-limited growth needn't be saturated, since the cycle may clear the residues that stop a reactant by itself. A window is where growth is self-limited, the metal's share of the deposit is within 9 at.% of the film's, the precursor doesn't go on depositing with its residues, and no foreign solid is named. One is named only if it's favoured at the end of every dose (in unlimited growth, of the precursor's), among the elements and the incomplete set of compounds, nearly all binary, that were calculated. The face also has to hold over one atom a nm² of each of its foreign elements, even if only in whole ligands, so a solid may be favoured within a window too. Of several, the one that gains most for each of its atoms is named, though another may be more stable. Where the cycles swing, and no solid passes that test in all of them, one that passes it in over half of them is named. All four functionals put every checked deposition from a halide, a carbonyl or RuO4 too far uphill, by about half of its enthalpy's mean size, so a lack of growth, or etching, may be false even where they agree.", "doubt": "Any metal from the precursor by itself grows at this compound face's rates, though it would soon cover the face, so such growth may be false. The precursor's carbon has no sink in the model's main runs, so any that stays shuts the face, and limits the growth by assumption. A lack of deposition by the precursor alone, or a window's upper end, is therefore no sign that it's stable. Only bare C atoms and chains become graphite, so any other fragments can jam the face, and delay that by over 100 K. Such swings need the model's uniform layer, and may not be real.", "rev-vdW-DF2": {"outcomes": {"50 to 75 °C": "no growth of Ni2Al3, with solid AlN favoured", "100 to 325 °C": "no growth of Ni2Al3, with solid C favoured", "350 to 400 °C": "self-limited growth, off the film's composition, with solid C favoured", "425 to 475 °C": "no growth of Ni2Al3, with solid C favoured; the co-reactant by itself, from the clean face, goes on depositing its own metal", "500 to 525 °C": "the cycles deposit an excess of the co-reactant's metal, off the film's composition, with solid Al4C3 favoured; the co-reactant by itself, from the clean face, goes on depositing its own metal", "550 °C": "the cycles deposit an excess of the co-reactant's metal, off the film's composition, with solid AlN favoured", "575 °C": "self-limited growth, with solid AlN favoured", "625 to 650 °C": "unlimited growth, with solid C favoured; a dose converts or removes nearly all of the main solid within reach, so the amounts may depend on that assumed depth"}, "°C": [100, 150, 200, 250, 350, 400], "Ni in a cycle": [0, 0, 0.013, 0, 0.029, 0.2], "Al in a cycle": [0, 0, 0, 0, -0.006, 0.35, 0.2], "Ni from the precursor alone, with no sink for its carbon": [0.017, 0, 0, 0, 0, 0, -0.011], "Ni from the precursor alone, if its residues can form solids, and its carbon graphite, with no barrier": [0.017, 0, 0, 0, 0, 0, -0.011], "atoms from Al(N(CH3)2)3 alone, in one dose after a long exposure of the clean face": [0, 0, 0, 0, 0, 0.015, 0.14], "still_changing_in_the_last_cycle": "100, 300 and 575 °C"}, "r²SCAN+rVV10": {"outcomes": {"50 °C": "no growth of Ni2Al3", "75 to 100 °C": "no growth of Ni2Al3, with solid AlN favoured", "125 to 425 °C": "no growth of Ni2Al3, with solid C favoured", "450 °C": "no growth of Ni2Al3, with solid C favoured; the co-reactant by itself, from the clean face, goes on depositing its own metal", "475 to 550 °C": "growth, off the film's composition, with solid Al4C3 favoured; the co-reactant by itself, from the clean face, goes on depositing its own metal", "625 to 650 °C": "unlimited growth, off the film's composition, with solid C favoured"}, "°C": [100, 150, 200, 250, 350, 400], "Ni in a cycle": [0, 0, 0, 0, 0, 0.015, 0], "Al in a cycle": [0, 0, 0, 0, 0, 0, 0], "Ni from the precursor alone, with no sink for its carbon": [0, 0, 0, 0, 0, 0], "Ni from the precursor alone, if its residues can form solids, and its carbon graphite, with no barrier": [0, 0, 0, 0, 0, 0], "still_changing_in_the_last_cycle": "400 and 625 to 650 °C", "at_400_°C_where_the_cycles_give_no_growth": {"left_on_each_nm2": {"Al*": 2.6, "Al(N(CH3)2)3*": 1.4, "Al(N(CH3)2)2*": 0.054}, "most_limiting_step": "None was found within a few cycles, but making cyclo[CCHCHCHCH]* + H* → (Cp)* ten times faster both ways helps later. Over the last 20 of 200 more cycles the mean growth is 0.0017 with that haste, and 0.0005 without. No other step was followed so long."}}, "optB88-vdW": {"outcomes": {"50 to 100 °C": "no growth of Ni2Al3, with solid AlN favoured", "125 to 325 °C": "no growth of Ni2Al3, with solid C favoured", "350 to 400 °C": "self-limited growth, off the film's composition, with solid C favoured", "425 °C": "no growth of Ni2Al3, with solid C favoured", "450 °C": "no growth of Ni2Al3, with solid C favoured; the co-reactant by itself, from the clean face, goes on depositing its own metal", "475 °C": "growth, off the film's composition, with solid C favoured; a dose converts or removes nearly all of the main solid within reach, so the amounts may depend on that assumed depth; the co-reactant by itself, from the clean face, goes on depositing its own metal", "500 °C": "growth, off the film's composition, with solid Al4C3 favoured; a dose converts or removes nearly all of the main solid within reach, so the amounts may depend on that assumed depth; the co-reactant by itself, from the clean face, goes on depositing its own metal", "525 °C": "self-limited growth, off the film's composition, with solid Al4C3 favoured", "550 to 575 °C": "self-limited growth, off the film's composition, with solid AlN favoured", "625 to 650 °C": "unlimited growth, off the film's composition, with solid C favoured"}, "°C": [100, 150, 200, 250, 350, 400], "Ni in a cycle": [0, 0, 0, 0], "Al in a cycle": [0, 0, 0, 0], "Ni from the precursor alone, with no sink for its carbon": [0, 0.013, 0, 0, 0, 0, 0], "Ni from the precursor alone, if its residues can form solids, and its carbon graphite, with no barrier": [0, 0.013, 0, 0, 0, 0, 0], "where_the_layer_swings_from_cycle_to_cycle_so_that_the_last_ones'_mean_is_given": "400 and 475 to 500 °C", "at_325_°C_where_the_cycles_give_no_growth": {"most_limiting_step": "N(CH3)2* → CH3NCH2* + H*, in the dose and purge of H2. Its barrier on the bare face is 1.03 eV. Made ten times faster both ways, it raises the growth a few cycles later from 0.022 to 0.04, the most of 34 tried that pile up no residue. Over the last 20 of 200 more cycles the mean growth is 0.078 with that haste, and 0.041 without."}}, "RPBE": {"outcomes": {"50 °C": "no growth of Ni2Al3", "75 °C": "no growth of Ni2Al3, with solid AlN favoured", "100 °C": "no growth of Ni2Al3", "125 to 425 °C": "no growth of Ni2Al3, with solid C favoured", "450 to 475 °C": "no growth of Ni2Al3, with solid C favoured; the co-reactant by itself, from the clean face, goes on depositing its own metal", "500 °C": "the cycles deposit an excess of the co-reactant's metal, with solid C favoured; the co-reactant by itself, from the clean face, goes on depositing its own metal", "525 °C": "the cycles deposit an excess of the co-reactant's metal, with solid AlN favoured; the co-reactant by itself, from the clean face, goes on depositing its own metal", "550 to 575 °C": "the cycles deposit an excess of the co-reactant's metal, with solid AlN favoured", "600 to 625 °C": "no growth of Ni2Al3, with solid AlN favoured", "650 °C": "the cycles deposit an excess of the co-reactant's metal, with solid AlN favoured"}, "°C": [100, 150, 200, 250, 350, 400], "Ni in a cycle": [0, 0, 0, 0, 0, 0, 0.019], "Al in a cycle": [0, 0, 0, 0, -0.0079], "Ni from the precursor alone, with no sink for its carbon": [0, 0, 0, 0.0058, 0, 0.0056, -0.0099], "Ni from the precursor alone, if its residues can form solids, and its carbon graphite, with no barrier": [0, 0, 0, 0.0058, 0, 0.012, 0], "still_changing_in_the_last_cycle": "125, 400 to 425 and 500 to 625 °C", "where_the_film_loses_almost_only_Al,_which_can't_last": "100 °C", "at_400_°C_where_the_cycles_give_no_growth": {"most_limiting_step": "None was found within a few cycles, but making CHCHCHCC* → CHCHCC* + CH* ten times faster both ways helps later. Over the last 20 of 200 more cycles the mean growth is 0.019 with that haste, and 0.00062 without. No other step was followed so long."}}, "rev-vdW-DF2, if every adsorbate crowds every other": {"50 to 75 °C": "no growth of Ni2Al3", "100 to 400 °C": "no growth of Ni2Al3, with solid C favoured", "425 to 475 °C": "no growth of Ni2Al3, with solid C favoured; the co-reactant by itself, from the clean face, goes on depositing its own metal", "500 °C": "growth, off the film's composition, with solid C favoured; the co-reactant by itself, from the clean face, goes on depositing its own metal", "525 °C": "growth, with solid C favoured; the co-reactant by itself, from the clean face, goes on depositing its own metal", "550 to 650 °C": "unlimited growth, off the film's composition, with solid C favoured; the co-reactant by itself, from the clean face, goes on depositing its own metal"}}, "one_simulated_cycle": {"about": "Only the largest amounts are given.", "doses": [{"dose": "Ni(CH2CHCH2)Cp", "gases_given_off_less_taken_up": {"H2(g)": 0.94, "Ni(CH2CHCH2)Cp(g)": -0.5, "C2H2(g)": 0.018, "CH3NCH2(g)": 0.013, "Al(N(CH3)2)3(g)": 0.0099, "AlCp(g)": 0.0067}, "left_after_its_purge": {"cyclo[CCCHCHCH]*": 3.8, "CHCHCH*": 0.35, "Al(N(CH3)2)3*": 0.29, "Al(CH2CHCH2)(N(CH3)2)*": 0.21, "CHCHCHCH*": 0.063}, "change_in_solids": {"NiAl(s)": 0.32, "Ni3Al4(s)": -0.06, "Ni2Al3(s)": -0.058, "Ni5Al3(s)": 0.025}}, {"dose": "Al(N(CH3)2)3", "gases_given_off_less_taken_up": {"[Al(N(CH3)2)3]2(g)": -0.66, "Al(CH2CHCH2)(N(CH3)2)2(g)": 0.23, "CH3NCH2(g)": 0.048, "AlH(N(CH3)2)2(g)": 0.032, "C2H2(g)": 0.02, "Al(N(CH3)2)3(g)": 0.018, "H2(g)": 0.013}, "left_after_its_purge": {"cyclo[CCCHCHCH]*": 3.8, "Al(N(CH3)2)3*": 1.5, "Ni*": 0.41, "CHCHCH*": 0.32, "CHCHCHCH*": 0.082}, "change_in_solids": {"NiAl(s)": 0.088}}, {"dose": "H2", "gases_given_off_less_taken_up": {"CH3NCH2(g)": 2.4, "H2(g)": 0.32, "Al(N(CH3)2)2Cp(g)": 0.22, "AlCp(g)": 0.2, "Al(N(CH3)2)3(g)": 0.15, "CH2CHCHCH2(g)": 0.064, "Ni(CH2CHCH2)Cp(g)": 0.057}, "left_after_its_purge": {"cyclo[CCCHCHCH]*": 3.3, "Al(N(CH3)2)3*": 0.33, "Al(CH2CHCH2)(N(CH3)2)*": 0.18, "Ni*": 0.12}, "change_in_solids": {"Ni3Al4(s)": 0.065, "Ni2Al3(s)": 0.054, "NiAl(s)": 0.024, "Ni5Al3(s)": -0.02}}]}, "simulated_window_up_to_400_°C": {"rev-vdW-DF2": "none", "r²SCAN+rVV10": "none", "optB88-vdW": "none", "RPBE": "none", "agreement": "No functional has one.", "rev-vdW-DF2, if every adsorbate crowds every other": "none", "self-limited growth, without the window's other conditions": {"rev-vdW-DF2": "350 to 400 °C", "r²SCAN+rVV10": "none", "optB88-vdW": "350 to 400 °C", "RPBE": "none"}}}